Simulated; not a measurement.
{"property": "cleavage", "host": "TiSi", "host_structure": "FeB-type", "plane": "(1 0 0)", "series": ["The cleavage of FeB-type TiSi", "The cleavage of FeB-type crystals on (1 0 0)"], "definition": "The work of separation is the energy to part the crystal at a cut, per unit area, and so is the sum of the two new faces' energies. The rigid one moves the two sides apart with no atom relaxed, and the traction is its slope with the opening. The cut is the one with the lowest relaxed work that was found in the plane's own cell, and the lowest work also counts any wider cell that was searched. Griffith's toughness is the stress intensity at which a sharp mode-I crack on this plane releases the lowest work, by anisotropic elasticity in plane strain. It is given as a range over the directions of the crack's front. It leaves out lattice trapping and plastic flow, so a ductile metal's real toughness is far higher. The z axis is the plane's normal, so a slab's upper face is (1 0 0).", "method": "r²SCAN in VASP 6.6.1 (a patched build), on 24 atoms that are 19.5 Å thick, in a cell of 3.63 × 4.99 Å, with about 12.5 Å of vacuum once they're apart. The learned potential PET-MAD ranked 6 cuts of the plane's own cell, and searched the lowest for other forms, in 128 relaxations from shakes and bursts of heat. It searched 3 doubled cells likewise, for reconstructions and stepped cuts, in 1028 more. r²SCAN then relaxed the starts that are listed, and every value and structure here is DFT's. No atom was added or removed, and a reconstruction of a longer period would be missed. Proposed forms in which a layer peels off were left out, since in a metastable crystal they begin another phase. So were clean faces on which the search's heat or hard shakes had put an atom on another element's site, or sunk one metal below another, which takes diffusion. The slab's middle, with 6 of its atoms, was held as in the crystal. The rest was relaxed on 32 k-points, and the energy is on 80 k-points, with Methfessel–Paxton smearing of 0.2 eV and, where its faces differ, a dipole correction. A relaxation had that only if the slab has a gap and its two vacuum levels differ by over 1 eV. The closed cell has the same points in the plane, and its cut was opened by lengthening its third vector, with fewer points along that as it opens, which can move the curve's tail by up to 3% of the work. All values are from plane waves to 600 eV and the PAW datasets Ti_sv_GW and Si. Stresses were corrected for the basis's Pulay stress. Moments, parallel on each face, were tried on any d elements among the atoms that lose bonds. A magnetic state is given if it's over 4 meV lower, so where moments are just setting in, a traction can be too high by a few per cent of the peak. PBEsol, RPBE and r²SCAN+rVV10 repeated the key energies, and the traction at r²SCAN's peak, as single points on its structures, strained to their own lattices, but for r²SCAN+rVV10, which is on r²SCAN's. The other functionals had the starting moments of r²SCAN's magnetic states, and tried no others. Bader's charges are from critic2. Neighbours are listed out to 3.02 Å, or to 1.22 times the nearest one's distance if that is more, and gaps are those on the k-mesh. There is no spin–orbit coupling, zero-point motion or temperature.", "known_errors": "The main method missed its check against published measurements, most of them taken from abstracts or at second hand: Griffith's toughness was off by 64% (1.3 MPa√m) at the median of 12 measured planes of metallic crystals, and too low in 9, as plastic flow adds to the real one, and the order was right in 60% of the pairs whose measurements differ by over 30%. The plane of lowest toughness was one that is seen to cleave most readily in 36 of 47 crystals. In a sample of planes, a finer k-mesh or a thicker slab moved the work by under 1%, but by 3% where a face reconstructs deeply. Single points in a second code, our DFT code, on the same structures gave most works within 2%, and all within about 4%. With dispersion a slab still attracts its images: twice the vacuum raised such functionals' works by up to 0.013 J/m², which is 3% of a layered crystal's. A harder search of the wider cells was then added wherever a wider form competes, except in metallic elements, but such a plane may have a still lower one. The traction is that of the cut of the lowest rigid work, and on the learned potential another cut's peak is over 10% lower in 4% of planes.", "doubts": ["Some of these results are doubtful; see the notes after them."], "rigid_work_of_separation_J_per_m2": {"r2SCAN": 5.43, "PBEsol": 5.85, "RPBE": 4.88, "r2SCAN+rVV10": 5.89}, "relaxed_work_of_separation_J_per_m2": {"r2SCAN": 4.96, "PBEsol": 5.23, "RPBE": 4.29, "r2SCAN+rVV10": 5.42}, "relaxed_work_of_separation_in_a_wider_cell_J_per_m2": {"r2SCAN": 4.75, "PBEsol": 5.19, "RPBE": 4.14, "r2SCAN+rVV10": 5.25}, "agreement_on_the_lowest_work": "The methods span 1.11 J/m², or 23% of their mean size.", "peak_traction_GPa": {"r2SCAN": 31.2, "PBEsol": 32.5, "RPBE": 27.9, "r2SCAN+rVV10": 32.2}, "agreement_on_the_traction": "The methods span 4.6 GPa, or 15% of their mean size.", "opening_at_the_peak_r2SCAN_ang": 0.66, "Griffith_toughness_r2SCAN_MPa_sqrt_m": [1.06, 1.09], "stiffness_along_the_normal_r2SCAN_GPa": 234, "cut": {"bonds_broken_in_the_cell": "4 Ti–Si of 2.57 Å, 2 Ti–Si of 2.76 Å", "outermost_atoms": "1 Ti on both faces", "gap_between_its_atomic_planes_ang": 0.96, "bonds_broken_per_nm2": 33.1, "rigid_work_per_broken_bond_r2SCAN_eV": 1.02}, "perfect_crystal_r2SCAN": {"space_group": "Pnma (62)", "conventional_cell_to_which_the_indices_refer": {"a_ang": 6.508, "b_ang": 3.632, "c_ang": 4.989}, "atoms": [{"element": "Ti", "neighbours_ang": "1 Si at 2.562, 4 Si at 2.574, 1 Si at 2.715, 1 Si at 2.755", "bader_charge_e": 1.22}, {"element": "Si", "neighbours_ang": "2 Si at 2.389, 1 Ti at 2.562, 4 Ti at 2.574, 1 Ti at 2.715, 1 Ti at 2.755", "bader_charge_e": -1.22}]}, "rigid_opening_r2SCAN": {"columns": ["opening_ang", "energy_J_per_m2", "traction_GPa", "largest_moment_muB"], "rows": ["0 | 0.0 | 0.0 | –", "0.15 | 0.127 | 15.6 | –", "0.3 | 0.436 | 24.7 | –", "0.45 | 0.848 | 29.4 | –", "0.6 | 1.305 | 31.1 | –", "0.66 | 1.492 | 31.2 | –", "0.8 | 1.927 | 30.6 | –", "1.05 | 2.657 | 27.4 | –", "1.4 | 3.511 | 21.1 | –", "1.9 | 4.315 | 11.3 | 0.61", "2.6 | 4.887 | 5.62 | 0.77", "3.6 | 5.24 | 2.02 | 0.84", "apart | 5.427 | – | 0.82"]}, "starts_on_the_coarser_mesh_r2SCAN": [{"start": "the rigid cut", "work_J_per_m2": 4.96, "ended": "as the one given"}, {"start": "the rigid cut", "cut": {"bonds_broken_in_the_cell": "2 Si–Si of 2.39 Å, 4 Ti–Si of 2.57 Å, 2 Ti–Si of 2.76 Å", "outermost_atoms": "1 Si on both faces", "gap_between_its_atomic_planes_ang": 0.57}, "work_J_per_m2": 5.55}, {"start": "the rigid cut", "cut": {"bonds_broken_in_the_cell": "1 Ti–Si of 2.56 Å, 4 Ti–Si of 2.57 Å, 1 Ti–Si of 2.72 Å, 1 Ti–Si of 2.76 Å", "outermost_atoms": "1 Si on the upper face and 1 Ti on the lower", "gap_between_its_atomic_planes_ang": 0.86}, "work_J_per_m2": 5.71}, {"start": "the potential's lowest", "cut": {"bonds_broken_in_the_cell": "1 Ti–Si of 2.56 Å, 4 Ti–Si of 2.57 Å, 1 Ti–Si of 2.72 Å, 1 Ti–Si of 2.76 Å", "outermost_atoms": "1 Si on the upper face and 1 Ti on the lower", "gap_between_its_atomic_planes_ang": 0.86}, "work_J_per_m2": 5.72}, {"start": "a shake of the best", "work_J_per_m2": 4.96}, {"start": "the potential's lowest", "cells": 2, "cut": "another, which is stepped", "work_J_per_m2": 4.8}, {"start": "the potential's lowest", "cells": 2, "cut": "another, which is stepped", "work_J_per_m2": 5.15}, {"start": "a trial of moments", "cells": 2, "cut": "another, which is stepped", "work_J_per_m2": 4.75, "ended": "as the one given"}], "relaxed_slab_r2SCAN": {"work_function_eV": 2.87, "outermost_atoms_of_either_face": [{"element": "Ti", "depth_ang": 0.0, "moved_outwards_ang": -0.35, "moved_sideways_ang": 0.08, "neighbours_ang": "1 Si at 2.452, 2 Si at 2.464, 1 Si at 2.580, 2 Ti at 2.901", "bader_charge_e": 1.06}, {"element": "Si", "depth_ang": 0.33, "moved_outwards_ang": 0.18, "moved_sideways_ang": 0.1, "neighbours_ang": "2 Si at 2.364, 1 Ti at 2.452, 1 Ti at 2.580, 2 Ti at 2.733, 1 Ti at 2.880", "bader_charge_e": -0.81}, {"element": "Si", "depth_ang": 1.09, "moved_outwards_ang": -0.02, "moved_sideways_ang": 0.04, "neighbours_ang": "2 Si at 2.364, 2 Ti at 2.464, 3 Ti at 2.569, 1 Ti at 2.695", "bader_charge_e": -1.42}, {"element": "Ti", "depth_ang": 1.94, "moved_outwards_ang": 0.0, "moved_sideways_ang": 0.03, "neighbours_ang": "3 Si at 2.573, 1 Si at 2.695, 2 Si at 2.733, 1 Si at 2.746, 2 Ti at 2.901", "bader_charge_e": 1.18}], "structure": {"cell_ang": [[3.632, 0.0, 0.0], [0.0, 4.989, 0.0], [0.0, 0.0, 31.1]], "atoms_ang": ["Ti -2.724 -4.430 6.603", "Si -2.724 -1.871 6.928", "Si -0.908 -3.173 7.697", "Ti -0.908 -0.613 8.538", "Ti -2.724 -3.141 9.512", "Si -2.724 -0.716 10.359", "Si -0.908 -4.275 10.942", "Ti -0.908 -1.861 11.794", "Ti -2.724 -4.348 12.771", "Si -2.724 -1.773 13.617", "Si -0.908 -3.216 14.189", "Ti -0.908 -0.641 15.048", "Ti -2.724 -3.135 16.011", "Si -2.724 -0.722 16.871", "Si -0.908 -4.267 17.443", "Ti -0.908 -1.854 18.289", "Ti -2.724 -4.356 19.266", "Si -2.724 -1.781 20.118", "Si -0.908 -3.210 20.700", "Ti -0.908 -0.647 21.547", "Ti -2.724 -3.108 22.522", "Si -2.724 -0.679 23.363", "Si -0.908 -4.365 24.131", "Ti -0.908 -1.935 24.457"]}}, "slab_in_the_wider_cell_r2SCAN": {"cell": "4.99 × 7.26 Å", "sort": "a stepped cut, which shares the atoms otherwise between the sides", "work_function_eV": {"upper_face": 4.97, "lower_face": 3.3}, "moment_muB_per_cell": 2.43, "outermost_atoms_of_the_upper_face": [{"element": "Si", "depth_ang": 0.0, "neighbours_ang": "2 Ti at 2.491, 2 Ti at 2.653", "bader_charge_e": -1.34, "moment_muB": -0.04}, {"element": "Ti", "depth_ang": 0.9, "neighbours_ang": "2 Si at 2.522, 2 Si at 2.653, 1 Si at 2.715", "bader_charge_e": 1.28, "moment_muB": 0.4}, {"element": "Ti", "depth_ang": 1.88, "neighbours_ang": "1 Si at 2.491, 1 Si at 2.507, 1 Si at 2.533, 1 Si at 2.590, 1 Si at 2.661, 1 Ti at 2.995", "bader_charge_e": 1.21, "moment_muB": 0.16}], "outermost_atoms_of_the_lower_face": [{"element": "Ti", "depth_ang": 0.0, "neighbours_ang": "3 Si at 2.523, 1 Si at 2.555, 2 Ti at 2.903", "bader_charge_e": 1.08, "moment_muB": 0.69}, {"element": "Si", "depth_ang": 0.48, "neighbours_ang": "2 Si at 2.384, 1 Ti at 2.525, 1 Ti at 2.555, 2 Ti at 2.658, 1 Ti at 2.736", "bader_charge_e": -1.07, "moment_muB": -0.03}, {"element": "Si", "depth_ang": 1.07, "neighbours_ang": "1 Si at 2.384, 1 Ti at 2.523, 1 Ti at 2.540, 1 Ti at 2.590, 1 Ti at 2.679, 1 Ti at 2.761", "bader_charge_e": -1.13, "moment_muB": -0.01}, {"element": "Ti", "depth_ang": 2.02, "neighbours_ang": "1 Si at 2.528, 1 Si at 2.566, 1 Si at 2.590, 1 Si at 2.658, 1 Si at 2.720, 1 Si at 2.761, 1 Ti at 2.903", "bader_charge_e": 1.22, "moment_muB": 0.14}], "structure": {"cell_ang": [[0.0, 4.989, 0.0], [-7.264, 0.0, 0.0], [0.0, 0.0, 32.9]], "atoms_ang": ["Ti -0.887 -0.642 11.791", "Ti 2.703 -0.642 11.791", "Ti -2.724 -3.042 6.548", "Ti 0.908 -3.128 12.758", "Si -2.724 -0.563 7.028", "Si 0.908 -0.720 13.621", "Si -0.800 -4.274 7.618", "Si 2.617 -4.274 7.618", "Ti -0.996 -1.872 8.566", "Ti 2.813 -1.872 8.566", "Ti -2.724 -4.341 9.482", "Ti 0.908 -4.377 9.495", "Si -2.724 -1.765 10.408", "Si 0.908 -1.796 10.284", "Si -0.910 -3.220 10.927", "Si 2.726 -3.220 10.927", "Ti -0.908 -0.641 18.302", "Ti 2.724 -0.641 18.302", "Ti -2.724 -3.137 12.772", "Ti 0.908 -3.138 19.268", "Si -2.724 -0.719 13.613", "Si 0.908 -0.730 20.137", "Si -0.908 -4.267 14.189", "Si 2.724 -4.267 14.189", "Ti -0.908 -1.854 15.048", "Ti 2.724 -1.854 15.048", "Ti -2.724 -4.348 16.011", "Ti 0.908 -4.348 16.011", "Si -2.724 -1.773 16.871", "Si 0.908 -1.773 16.871", "Si -0.908 -3.216 17.443", "Si 2.724 -3.216 17.443", "Ti -0.721 -0.601 24.737", "Ti 2.537 -0.601 24.737", "Ti -2.724 -3.124 19.274", "Ti 0.908 -3.112 25.719", "Si -2.724 -0.702 20.120", "Si 0.908 -0.623 26.621", "Si -0.901 -4.269 20.711", "Si 2.718 -4.269 20.711", "Ti -0.944 -1.856 21.559", "Ti 2.761 -1.856 21.559", "Ti -2.724 -4.312 22.501", "Ti 0.908 -4.376 22.537", "Si -2.724 -1.651 23.474", "Si 0.908 -1.862 23.308", "Si -1.001 -3.163 24.071", "Si 2.817 -3.163 24.071"]}}, "notes_on_the_results": {"doubts": ["r²SCAN gave the host's atoms at the faces moments of up to 0.82 μB, though the crystal isn't a magnet. It tends to overstate metals' magnetism.", "From either of two starts, a single point for PBEsol's value kept under half the moments of the state that it repeats, so it may be another magnetic state's."]}, "run_times": ["r²SCAN relaxation of the crystal, in VASP (8 atoms): 1,008 s on 32 vCPUs (AMD EPYC).", "a search of cuts and their faces on the learned potential PET-MAD (24 atoms): 274 s on 16 vCPUs (AMD EPYC).", "r²SCAN relaxation of a slab, in VASP, 8 runs (24 to 48 atoms): 800 to 6,335 s each on 32 vCPUs (AMD EPYC, Intel Xeon).", "r²SCAN trial of moments, in VASP (24 atoms): 1,165 s on 32 vCPUs (AMD EPYC).", "r²SCAN relaxation of a slab, from a shake, in VASP (24 atoms): 980 s on 32 vCPUs (AMD EPYC).", "r²SCAN single point of a slab, in VASP, 7 runs (24 to 48 atoms): 379 to 13,632 s each on 32 vCPUs (AMD EPYC, Intel Xeon).", "r²SCAN single point of the closed cell, in VASP (24 atoms): 346 s on 32 vCPUs (Intel Xeon).", "r²SCAN single point of a partly opened cut, in VASP, 11 runs (24 atoms): 503 to 2,292 s each on 32 vCPUs (AMD EPYC, Intel Xeon).", "PBEsol relaxation of the crystal, in VASP (8 atoms): 126 s on 32 vCPUs (AMD EPYC).", "PBEsol single point of the closed cell, in VASP (24 atoms): 329 s on 32 vCPUs (AMD EPYC).", "PBEsol single point of a slab, in VASP, 6 runs (24 to 48 atoms): 370 to 7,800 s each on 32 vCPUs (AMD EPYC, Intel Xeon).", "PBEsol single point of a partly opened cut, in VASP (24 atoms): 377 s on 32 vCPUs (AMD EPYC).", "RPBE relaxation of the crystal, in VASP (8 atoms): 177 s on 32 vCPUs (AMD EPYC).", "RPBE single point of the closed cell, in VASP (24 atoms): 372 s on 32 vCPUs (AMD EPYC).", "RPBE single point of a slab, in VASP, 5 runs (24 to 48 atoms): 364 to 8,926 s each on 32 vCPUs (AMD EPYC, Intel Xeon).", "RPBE single point of a partly opened cut, in VASP (24 atoms): 279 s on 32 vCPUs (AMD EPYC).", "r²SCAN+rVV10 single point of the closed cell, in VASP (24 atoms): 461 s on 32 vCPUs (AMD EPYC).", "r²SCAN+rVV10 single point of a slab, in VASP, 4 runs (24 to 48 atoms): 813 to 7,893 s each on 32 vCPUs (AMD EPYC).", "r²SCAN+rVV10 single point of a partly opened cut, in VASP (24 atoms): 624 s on 32 vCPUs (Intel Xeon).", "a search of faces in a wider cell on the learned potential PET-MAD, 7 runs (48 atoms): 362 to 1,128 s each on 16 vCPUs (AMD EPYC).", "r²SCAN phonons and stiffness of the unstrained crystal, in VASP (32 atoms): 6,782 s on 32 vCPUs (AMD EPYC)."]}